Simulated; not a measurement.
{"formula": "Sc2PSe", "space_group": "R-3m", "property": "Bader charges", "method": {"name": "r²SCAN, with Bader's analysis of the density", "program": "our DFT code", "known_error": "In our tests on over 100 crystals, our DFT code's and VASP's mean charges of an element differed by 0.01 e in the median, and by about 0.3 e at most, in perchlorates, where our DFT code's match a calculation with all the electrons."}, "notes": ["A Bader charge is not an oxidation state: in a salt it's usually smaller, and in an alloy it also counts how the atoms share the space.", "Our own script averages the atoms' charges, and gives any maximum of the density on a bond between two like atoms of a non-metal or metalloid to those atoms.", "Electrons between the atoms, as in an electride, count as an atom's unless the density has a maximum there."], "caution": "The crystal's structure or ground state is in some doubt; see the notes after the results.", "structure": {"cell": {"a": 3.789, "c": 18.916}, "sites": [["Sc", "6c", 0, 0, 0.258], ["P", "3a", 0, 0, 0], ["Se", "3b", 0, 0, 0.5]], "relaxed_in": "r²SCAN", "starting_structure": "a calculated one from the Alexandria database"}, "values": {"mean_charges_e": {"Sc": 1.67, "P": -1.92, "Se": -1.42}, "mean_basin_volumes_Å3": {"Sc": 10.9, "P": 27.4, "Se": 29.1}}, "ground_state": {"method": "r²SCAN", "program": "our DFT code", "energy_above_hull_meV_per_atom": 12, "magnetic_order": "none"}, "notes_on_the_results": {"notes": ["The remaining notes are on the crystal's structure and ground state.", "The crystal lies 12 meV per atom above another structure of this formula, one built by analogy with a form of Sc₂AsSe, in space group P6_3/mmc."]}, "run_times": {"this_property": ["Our DFT code, r²SCAN single point with Bader charges (4 atoms, 2,916 k-points): 15 s on 4 vCPUs (AMD EPYC)."]}}